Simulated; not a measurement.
{"formula": "KNaMoS4", "space_group": "P2_1/m", "property": "electric field gradients and quadrupole couplings", "method": {"name": "r²SCAN+rVV10", "program": "dft", "known_error": "In our tests on 74 crystals, 83 quadrupole couplings of various elements lay typically 10% from the measured ones, and within 25% four times in five, though small ones can be far off."}, "notes": ["The gradients are for atoms at rest. Vzz is the tensor's principal value of largest size. A coupling is the size of eQVzz/h, for the isotope's tabulated quadrupole moment Q (Stone, IAEA, INDC(NDS)-0833, 2021). A site's number counts its element's sites in the structure's order.", "The remaining notes are on the crystal's structure and ground state.", "The gap in r²SCAN+rVV10 is typically 20 to 30% too narrow, by our tests."], "caution": "Some of these results are doubtful; see the notes after them.", "values": {"sites": {"K": {"Vzz_1e21_V_per_m2": -0.7, "asymmetry": 0.1, "isotope": "39K", "quadrupole_coupling_size_MHz": 1.02, "highest_NQR_line_MHz": 0.513}, "Na": {"Vzz_1e21_V_per_m2": 0.48, "asymmetry": 0.42, "Vzz_axis": "along b", "isotope": "23Na", "quadrupole_coupling_size_MHz": 1.22, "highest_NQR_line_MHz": 0.628}, "Mo": {"Vzz_1e21_V_per_m2": 2.21, "asymmetry": 0.48, "isotope": "95Mo", "quadrupole_coupling_size_MHz": 1.18, "highest_NQR_line_MHz": 0.339}, "S1": {"Vzz_1e21_V_per_m2": 0.74, "asymmetry": 0.2, "isotope": "33S", "quadrupole_coupling_size_MHz": 1.24, "highest_NQR_line_MHz": 0.625}, "S2": {"Vzz_1e21_V_per_m2": 1.37, "asymmetry": 0.19, "isotope": "33S", "quadrupole_coupling_size_MHz": 2.29, "highest_NQR_line_MHz": 1.15}, "S3": {"Vzz_1e21_V_per_m2": 1.39, "asymmetry": 0.89, "isotope": "33S", "quadrupole_coupling_size_MHz": 2.33, "highest_NQR_line_MHz": 1.31}}}, "structure": {"cell": {"a": 6.575, "b": 6.805, "c": 8.565, "beta": 108}, "sites": [["K", "2e", 0.2241, 0.25, 0.4297], ["Na", "2e", 0.2705, 0.25, 0.9516], ["Mo", "2e", 0.7088, 0.25, 0.8115], ["S", "2e", 0.8992, 0.25, 0.069], ["S", "2e", 0.9091, 0.25, 0.6481], ["S", "4f", 0.5044, 0.0054, 0.2383]], "relaxed_in": "r²SCAN+rVV10", "starting_structure": "a calculated one from the Alexandria database"}, "ground_state": {"method": "r²SCAN+rVV10", "program": "dft", "energy_above_hull_meV_per_atom": 30, "magnetic_order": "none"}, "notes_on_the_results": {"notes": ["Where the asymmetry is near 1, Vzz's sign and axis say little."]}, "run_times": {"this_property": ["r²SCAN+rVV10 single point with electric field gradients (14 atoms, 120 k-points): 10 s on 16 vCPUs (Intel Xeon)."]}}